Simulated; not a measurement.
{"formula": "YBiO3", "space_group": "C2/c", "property": "dielectric response", "method": {"name": "r²SCAN perturbation theory, at 0 K", "program": "dft", "known_error": "In our tests of r²SCAN on salts of Pb or Bi, without spin–orbit coupling, the static permittivity was typically 17% from the measured one and up to 68% (12 crystals), and no electronic permittivity under 10 was compared with a measurement."}, "notes": ["The indices and the reflectance, at normal incidence, hold well below the gap and above the vibrations, and the polarisability is by Clausius and Mossotti's relation. A single permittivity is a mean over directions, and the single index and the reflectance follow from the mean electronic permittivity. The principal indices are listed lowest first, and the birefringence is their spread.", "Tensors have x along a and y in the plane of a and b, and a Born tensor is that of the atom at its site's listed position, with a row for each direction of the field. An element's sites are numbered in the structure's order.", "The listed frequencies are harmonic, at Γ and transverse, with each degenerate set given once. Stability away from Γ wasn't calculated.", "The remaining notes are on the crystal's structure and ground state.", "With spin–orbit coupling a gap in r²SCAN is usually too narrow, so it needn't be nearer the real one than the gap without."], "caution": "The crystal's structure or ground state is in some doubt; see the notes after the results.", "values": {"static_permittivity": 22.8, "electronic_permittivity": 4.42, "ionic_permittivity": 18.4, "refractive_index": 2.1, "principal_refractive_indices": [2.04, 2.124, 2.145], "birefringence": 0.104, "reflectance_below_the_gap": 0.126, "electronic_polarisability_Å3_per_formula_unit": 10.4, "static_permittivity_tensor": [[33.9, 0, -5.7], [0, 12.6, 0], [-5.7, 0, 22.0]], "electronic_permittivity_tensor": [[4.54, 0, 0.04], [0, 4.16, 0], [0.04, 0, 4.57]], "born_charges_e": [{"site": "Y1", "mean": 3.99, "tensor": [[3.37, 0.93, -0.53], [1.02, 4.01, -0.15], [-0.05, 0.3, 4.6]]}, {"site": "Y2", "mean": 3.83, "tensor": [[4.46, 0, 0.48], [0, 3.62, 0], [-0.15, 0, 3.41]]}, {"site": "Bi", "mean": 3.45, "tensor": [[3.63, 0.43, 0.13], [0.44, 2.9, 0.13], [0.14, 0.23, 3.82]]}, {"site": "O1", "mean": -2.47, "tensor": [[-2.52, 0.34, 0.03], [-0.08, -2.22, 0.12], [0.06, 0.46, -2.67]]}, {"site": "O2", "mean": -2.44, "tensor": [[-1.88, -0.46, 0.17], [-0.26, -2.12, -0.26], [0.18, -0.04, -3.31]]}, {"site": "O3", "mean": -2.45, "tensor": [[-3.15, 0.12, -0.31], [-0.34, -2.37, -0.46], [-0.27, -0.59, -1.84]]}], "infrared_active_frequencies_cm-1": [44, 55, 66, 68, 111, 132, 162, 173, 175, 189, 204, 212, 224, 224, 237, 238, 245, 313, 360, 378, 381, 386, 399, 417, 435, 435, 496, 535, 542, 587], "permittivity_that_each_adds": [7.62, 0.25, 1.09, 0.29, 0.13, 0.47, 0.12, 0.47, 0.17, 0.17, 0.39, 0.02, 0.47, 0.2, 1.43, 0.0, 0.86, 0.8, 0.7, 0.04, 0.83, 0.34, 0.77, 0.42, 0.15, 0.0, 0.05, 0.13, 0.01, 0.0], "other_optical_frequencies_cm-1": [45, 50, 82, 85, 101, 110, 113, 173, 195, 212, 214, 237, 246, 299, 344, 386, 394, 411, 412, 436, 447, 451, 480, 516, 523, 614, 622], "highest_polar_longitudinal_frequency_cm-1": 614}, "structure": {"cell": {"a": 10.43, "b": 6.217, "c": 10.649, "beta": 108.51}, "sites": [["Y", "4c", 0.25, 0.25, 0], ["Y", "4e", 0, 0.2505, 0.25], ["Bi", "8f", 0.1363, 0.1623, 0.6357], ["O", "8f", 0.0765, 0.1672, 0.0787], ["O", "8f", 0.1492, 0.0371, 0.8253], ["O", "8f", 0.1709, 0.4577, 0.367]], "relaxed_in": "r²SCAN", "starting_structure": "a guess, made by putting other elements into another crystal's structure, and relaxing or resizing it with learned potentials"}, "ground_state": {"method": "r²SCAN", "program": "dft", "energy_above_hull_meV_per_atom": 51, "magnetic_order": "none"}, "notes_on_the_results": {"notes": ["Of the 18.4 that the ions add to the mean permittivity, 7.62 comes from the vibration at 44 cm⁻¹ (kinetic energy 60% O, 21% Y and 19% Bi). The polar vibrations' mean frequency, weighted by what each adds and taken over inverse squares, is 63 cm⁻¹.", "The lowest optical vibration's kinetic energy is 60% O, 21% Y and 19% Bi, and the highest one's 94% O.", "The structure's symmetry forbids piezoelectricity.", "The remaining notes are on the crystal's structure and ground state.", "Only estimates put some other structures of this formula higher, so one may still be lower. They rest on stored DFT results in the DFT code's r²SCAN+D4, shifted by a fit to the scale of the DFT code's r²SCAN. Only the shift depends on structures that a learned potential relaxed.", "Without spin–orbit coupling, a wide gap in r²SCAN of an oxide of Bi is typically within about 10% of the measured edge of absorption."]}, "run_times": {"this_property": ["r²SCAN DFPT Γ-point phonons, permittivity and Born charges with their ground state (20 atoms, 30 k-points, further k-points of its own for the field's response): 63 s on 16 vCPUs (AMD EPYC).", "r²SCAN DFPT Γ-point phonons with their ground state (20 atoms, 108 k-points): 80 s on 16 vCPUs (AMD EPYC).", "Together these used 38 vCPU-minutes."]}}